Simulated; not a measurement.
{"formula": "Rb2SrThS4", "space_group": "P2/m", "property": "point defect", "of": {"defect": "Rb on Sr's site"}, "method": {"name": "HSE06 supercell at one k-point, with the atoms held where r²SCAN+rVV10 left them after a search in PBEsol, and corrected for its size", "program": "VASP 6.6.1, with our DFT code for the band gap and the permittivities, and pydefect 0.10.1 for the correction", "known_error": "This sort of defect wasn't checked systematically, but donors' levels deeper than 0.1 eV were 0.3 eV from measured ones on average, and anion vacancies' 0.5 eV; it binds localised holes less deeply than our study in r²SCAN, by up to 2 eV in the widest gaps."}, "notes": ["Charges from +3 to −1 were calculated, in a supercell of 48 atoms whose images lie 11.3 Å apart. There, at one mean-value k-point, away from Γ, VASP relaxed 15 defect structures with PBEsol, and then, with r²SCAN+rVV10, the best at each charge that the defect held. A relaxation stops, often at its first step in the second functional, once it is predicted to gain under 4 meV more in the first or 8 meV in the second, and that gain is counted. One that runs out of steps may have up to 50 meV left. The size correction (after Kumagai and Oba) uses a static permittivity of 7.2 to 12.3 by axis.", "VASP then ran HSE06 on three of the defect's structures and on the perfect cell, with the atoms held. Those are the states that were stable in r²SCAN or might become so, and the hybrid hasn't tested any other charge. The valence-band top is the perfect cell's highest level, moved by r²SCAN's step from its k-point to the true top, and the gap of 3.2 eV is HSE06's by our DFT code. These values leave out spin–orbit coupling, which hardly changes the ground state's gap.", "This Rb has no valence electron left to give once the defect's charge is −1, so at +1 the further holes are on the host's atoms. Only the nearest neighbours are listed, so longer bonds may be left out.", "The remaining notes are on the crystal's structure and ground state.", "The gap in r²SCAN+rVV10 is typically 20 to 30% too narrow, by our tests."], "caution": "Some of these results are doubtful; see the notes after them.", "structure": {"cell": {"a": 7.405, "b": 4.277, "c": 7.987, "beta": 107.87}, "sites": [["Rb", "1a", 0, 0, 0], ["Rb", "1e", 0.5, 0.5, 0], ["Sr", "1f", 0, 0.5, 0.5], ["Th", "1g", 0.5, 0, 0.5], ["S", "2m", 0.2556, 0, 0.701], ["S", "2n", 0.2831, 0.5, 0.3007]], "relaxed_in": "r²SCAN+rVV10", "starting_structure": "a calculated one from the Alexandria database"}, "values": {"host_band_gap_eV": 3.2, "stable_charges": null, "transition_levels": [{"charges": "+1/-1", "above_valence_band_eV": null, "below_conduction_band_eV": null}]}, "ground_state": {"method": "r²SCAN+rVV10", "program": "our DFT code", "energy_above_hull_meV_per_atom": 1, "magnetic_order": "none"}, "notes_on_the_results": {"notes": ["As the Fermi level rises through the gap, the defect's charge seems to go from +1 to −1. (+1/−1) isn't settled: at a charge of 0, the study in r²SCAN, with self-interaction taken out, traps its hole, and the hybrid binds it less than that study does, and by under 0.6 eV if at all, on a structure from that study. Whatever that state's energy, the charges +1 and −1 cross 0.48 eV above the valence-band top and 2.72 eV below the conduction-band bottom, so the acceptor level is at least that deep. The charge of +1 may not be stable at all, since the state at a charge of 0 may lie lower.", "Counting from the valence-band top, the study from r²SCAN+rVV10's energies, in the same gap, has (0/−1) at 0.81 eV. That study's energy at a charge of 0 isn't plain r²SCAN's, whose self-interaction tends to spread a carrier. The trapped hole's energy is taken from its orbital, as calculated in the same structure without that carrier.", "At a charge of −1, it has 6 S at 3.14 to 3.20 Å, where Sr had 6 S at 2.98 Å. At a charge of +1, it has 6 S at 2.99 to 3.16 Å, where Sr had 6 S at 2.98 Å, and lies 0.6 Å off the site, and 2 S atoms have moved 1.0 Å off their sites, and two S have formed a bond of 2.15 Å.", "With self-interaction taken out, the study in r²SCAN traps a hole 0.81 eV from the valence-band top, at a charge of 0. Methods can differ by half an eV or more on such a carrier, even on one structure.", "Much of the conduction-band bottom lies on Th, whose 5f levels r²SCAN+rVV10 misplaces, so the defect's levels are less sure than usual.", "These further numbers aren't settled. A state at a charge of 0 isn't counted, since a carrier is bound less than in r²SCAN with its self-interaction taken out. If it is counted, then by HSE06's own states, at +1, 0 and −1, the metastable (0/−1) lies 0.33 eV above the valence-band top.", "No starting structure put a second hole into the first one's distortion, so a state with two may lie lower than any here, which would deepen its level or add one.", "HSE06 often makes so wide a gap too narrow, by a few tenths of an eV or, in the widest, by over 2 eV, so levels may lie further from one edge or both than is given, and one just inside the true gap may be missed."]}, "run_times": {"this_property": ["Our DFT code, r²SCAN single point, 2 runs (8 atoms): 8 s (36 k-points) and 12 s (168 k-points) on 4 vCPUs.", "Our DFT code, r²SCAN single point with band energies, 3 runs (8 atoms): from 12 s (36 k-points, bands at 30 k-points) to 15 s (36 k-points, bands at 108 k-points) on 4 vCPUs, summing to 40 s.", "Our DFT code, HSE06 single point with band energies (8 atoms, 48 k-points, bands at 4 k-points): 67 s on 16 vCPUs (Intel Xeon).", "Our DFT code, r²SCAN DFPT Γ-point phonons, permittivity and Born charges with their ground state (8 atoms, 60 k-points, further k-points of its own for the field's response): 36 s on 16 vCPUs (Intel Xeon).", "pydefect, finite-size charge corrections, 23 runs: 2 to 4 s each on 4 vCPUs (AMD EPYC), summing to 59 s.", "Its runs, timed or not, include those on the perfect crystal, and the semilocal search for the defect's structures."]}}